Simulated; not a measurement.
{"formula": "Ba6RhPd2Au", "space_group": "R3", "property": "orbital make-up of the electronic states", "method": {"name": "r²SCAN, with Löwdin's projections of the states", "program": "our DFT code", "known_error": "In our tests on 61 crystals, our DFT code and VASP agreed within 0.05 eV on a centre and 1 point on a share nine times in ten, but another choice of orbitals often changes a share by 10 to 60% of itself, and typically moves a centre by 0.1 eV, or by 0.3 for an early metal's d and 0.7 for a metal's p."}, "notes": ["Our DFT code projects the states on free atoms' orbitals, made orthogonal by Löwdin's method, and our own script averages over energy, so counts and shares are approximate.", "The values leave out spin–orbit coupling."], "caution": "The crystal's structure or ground state is in some doubt; see the notes after the results.", "structure": {"cell": {"a": 7.859, "c": 22.404}, "sites": [["Ba", "9b", 0.003, 0.3268, 0], ["Ba", "9b", 0.0081, 0.693, 0.8398], ["Rh", "3a", 0, 0, 0.9219], ["Pd", "3a", 0, 0, 0.2535], ["Pd", "3a", 0, 0, 0.7474], ["Au", "3a", 0, 0, 0.4233]], "relaxed_in": "r²SCAN", "starting_structure": "a calculated one from the Alexandria database"}, "values": {"filled_shells": null, "shares_at_the_fermi_level_percent": null}, "ground_state": {"method": "r²SCAN", "program": "our DFT code", "energy_above_hull_meV_per_atom": 43, "magnetic_order": "ferromagnetic", "kind_of_order_is_decided_in_this_method": false}, "notes_on_the_results": {"notes": ["A run for this analysis departs from the ground state's: a moment differs by 0.38 μB. So one of the two isn't converged, or they are in different states. For that reason its figures, which follow, don't count as the crystal's values. Filled states per atom, of the shells that this analysis covers, with their centre, and in brackets their mean energies around the 10% and the 90% mark: Ba 5p, 6.0 electrons at −14.01 eV (−14.22 to −13.85); Rh 4d, 9.1 electrons at −1.62 eV (−1.84 to −1.41); Pd 4d, 9.7 electrons at −2.66 eV (−2.80 to −2.45); Au 5d, 9.9 electrons at −4.63 eV (−4.66 to −4.58). Energies are from the Fermi level, and states are counted down to −12 eV, or −17 for Ba 5p. A shell may have gaps between its marks, and a little weight in a distant band can pull either one far out.", "A run for this analysis departs from the ground state's: a moment differs by 0.38 μB. So one of the two isn't converged, or they are in different states. For that reason its figures, which follow, don't count as the crystal's values. States at the Fermi level, per eV and per atom of each element: Ba 5d 0.568, Rh 4d 0.123, Pd 4d 0.051 and Au 5d 0.023. So the states there are 62% Ba 5d, 2% Rh 4d, 2% Pd 4d and 33% in other orbitals. The d shell of Ba is wide enough to take in part of its neighbours' states, so its share can be too high. All the states, of both spins, per eV and atom: 0.548 at the Fermi level. Below it they average 0.685 over 0.3 eV and 0.623 over 1.5 eV, and above it 0.587 and 0.939. Within 1.5 eV of the Fermi level, and averaged over about 0.1 eV, that density is highest (2.20) at the lower end of that range. It is lowest (0.032) at −0.80 eV.", "The remaining notes are on the crystal's structure and ground state.", "The magnetic order is undecided, since no order with opposed spins was tried. DFT often gives a metal weak moments that the real one lacks, so this one's may not be real."]}, "run_times": {"this_property": ["Our DFT code, r²SCAN single point with density of states, 4 runs (10 atoms, 10×10×10 k-mesh for the density of states, spin-polarised): from 3.2 min (6×6×6 k-mesh) to 9.1 min (8×8×8 k-mesh) on 16 vCPUs (AMD EPYC), summing to 26 min.", "Of these, the runs added for the analysis of the shells (methods run: r²SCAN) used 3.6 vCPU-hours.", "Of these, the runs added for the analysis of the Fermi level (methods run: r²SCAN) used 3.3 vCPU-hours.", "A calculation may also rest on runs that weren't added for it."]}}